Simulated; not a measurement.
{"formula": "PtS2", "space_group": "P-3m1", "property": "the cohesive energy, and the share of it that comes from correlation", "method": {"name": "AFQMC on cohesion, starting from the crystal as relaxed in r²SCAN+rVV10", "program": "Our DFT code; VASP 6.6.1", "as_run": ["Our DFT code calculated the energy by auxiliary-field quantum Monte Carlo (AFQMC) for the structure that r²SCAN+rVV10 relaxed, in a supercell of 9 atoms at one k-point, with a basis made from PBEsol's orbitals. VASP carried it to the infinite crystal by the random-phase approximation (RPA) on Hartree–Fock orbitals."], "by_quantity": ["cohesive energy: AFQMC"], "in_general": "Auxiliary-field quantum Monte Carlo (AFQMC), without a constraint, in a supercell of up to 168 electrons, carried to the infinite crystal by Hartree–Fock and the random-phase approximation (RPA). It leaves out vibrations and spin–orbit coupling. Our DFT code does the random walk, with harder atomic datasets than a ground state's, at their own cutoff. VASP gives Hartree–Fock and the RPA. Our own scripts choose the supercells, extrapolate in the basis and the k-mesh, and add the parts.", "caveats": ["The error is judged from tests against measurements, the walk's noise and the supercell's shape."]}, "notes": ["Our DFT code calculated the energy by auxiliary-field quantum Monte Carlo (AFQMC) for the structure that r²SCAN+rVV10 relaxed, in a supercell of 9 atoms at one k-point, with a basis made from PBEsol's orbitals. VASP carried it to the infinite crystal by the random-phase approximation (RPA) on Hartree–Fock orbitals.", "All of these leave out spin–orbit coupling, which lowers a free atom of Pt. That would make a measured cohesive energy lower by up to 0.18 eV per atom, which the error doesn't include.", "The error is judged from tests against measurements, the walk's noise and the supercell's shape. Much of it cancels between two forms of one formula, whose corrections have differed by about 0.02 eV per atom in our runs. The walk had 215 orbitals, and was carried to a complete basis by walking with more for each electron in a cell of 3 atoms."], "caution": "Some of these results are doubtful; see the notes after them.", "values": {"cohesive_energy_by_AFQMC_in_eV_per_atom": 4.38, "correction_by_AFQMC_to_the_cohesive_energy_in_eV_per_atom": -0.16, "share_of_the_cohesive_energy_that_comes_from_correlation_in_%": 65}, "structure": {"cell": {"a": 3.552, "c": 5.127}, "sites": [["Pt", "1a", 0, 0, 0], ["S", "2d", "1/3", "2/3", 0.2391]], "relaxed_in": "r²SCAN+rVV10", "starting_structure": "a measured one from the Crystallography Open Database"}, "notes_on_the_results": {"notes": ["Cohesive energy by AFQMC: 4.38 ± 0.12 eV per atom, from free atoms that are calculated in the same way, without zero-point motion.", "r²SCAN+rVV10 itself gives 4.54 eV per atom, so the correction by AFQMC is −0.16 ± 0.12.", "That correction is under twice its error, so it doesn't quite settle whether the two methods disagree.", "On the same structure, Hartree–Fock gives 1.52 eV per atom, and with the RPA's correlation on its orbitals it gives 3.64. The walk adds 0.74 to that, since the RPA overstates the free atoms' correlation more than the crystal's. So correlation gives 65 ± 1% of the cohesive energy.", "The free atom of Pt had a basis from r²SCAN's orbitals, since PBEsol's didn't converge for it."], "on_the_method": {"uncertainty_of_the_calculation": {"cohesive energy": "0.12 eV per atom"}}}, "run_times": {"this_calculation": ["Our DFT code, PBEsol ground state (3 atoms, 48 k-points): 1 s on 4 vCPUs (AMD EPYC).", "Our DFT code, free-projection AFQMC energy with its PBEsol orbitals (9 atoms, 1 k-point, 66 correlated electrons, 215 orbitals, statistical error of 0.9 meV per atom): 8.2 min on 32 vCPUs (AMD EPYC).", "Our DFT code, free-projection AFQMC energy with its PBEsol orbitals, 3 runs (3 atoms, 1 k-point, 22 correlated electrons): from 89 s (72 orbitals, statistical error of 1.9 meV per atom) to 14 min (253 orbitals, statistical error of 3.2 meV per atom) on 16 vCPUs (Intel Xeon), summing to 19 min."]}}